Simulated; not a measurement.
{"formula": "BaAg2AsSe4", "space_group": "I222", "property": "relaxed structure and formation energy", "method": {"name": "r²SCAN+rVV10", "program": "dft"}, "notes": ["A learned potential took the relaxation's first steps, and DFT finished it. No distortion of lower symmetry was looked for, except any that an order of spins or orbitals brings, so the crystal may be unstable against one.", "The hull is built from a list of measured and predicted phases of these elements, in the same method. Most of those were relaxed by a learned potential and then loosely by DFT, which in a few left the potential's cell as it was.", "In our tests the cohesive energies of 22 transition metals missed by 0.4 eV per atom on average, and a compound carries its elements' errors in proportion.", "The states at the Fermi level are averaged over about 0.1 eV.", "Our list of phases has no other structure of this formula, so none was compared."], "values": {"formation_energy_eV_per_atom": -0.651, "energy_above_hull_meV_per_atom": 86, "cohesive_energy_eV_per_atom": 3.46, "band_gap_eV": 0.0, "states_at_fermi_level_per_eV_per_atom": 0.51, "unenhanced_sommerfeld_coefficient_mJ_per_K2_per_mol_of_atoms": 1.21, "density_g_per_cm3": 5.77, "volume_Å3_per_atom": 26.78, "magnetic_order": "none", "dimensions_of_bonding": 3, "is_polar": false, "nearest_neighbours_Å": {"As–Se": 2.47, "Ag–Se": 2.57, "Ba–Se": 3.38}, "neighbours": {"Ag": "4 Se (2 at 2.57 and 2 at 2.90 Å, the nearest two 177° apart) and 1 Ag at 2.98 Å [AgSe₄, with angles of 88, 93, 130 and 177°]", "Ba": "8 Se (4 at 3.38 and 4 at 3.39 Å) [BaSe₈ triangular dodecahedron]", "As": "4 Se at 2.47 Å [AsSe₄ tetrahedron]", "Se": "1 As at 2.47 Å, 2 Ag at 2.57 and 2.90 Å and 2 Ba at 3.38 and 3.39 Å"}, "shortest_distances_of_other_pairs_Å": {"Ag–Ba": 3.99}, "lowest_mixture_of_other_formulas": [{"formula": "Ba2As2Se5", "space_group": "P2_1", "share_of_atoms": 0.562, "formation_energy_eV_per_atom": -1.222, "structure_is_from": "the Materials Project"}, {"formula": "Ag2Se", "space_group": "P2_12_12_1", "share_of_atoms": 0.312, "formation_energy_eV_per_atom": -0.125, "structure_is_from": "the Materials Project"}, {"formula": "AgSe2", "space_group": "Pa-3", "share_of_atoms": 0.125, "formation_energy_eV_per_atom": -0.088, "structure_is_by_analogy": true}], "energy_above_that_mixture_meV_per_atom": 86}, "structure": {"cell": {"a": 6.982, "b": 7.41, "c": 8.281}, "sites": [["Ag", "4i", 0, 0, 0.3199], ["Ba", "2b", 0.5, 0, 0], ["As", "2d", 0, 0.5, 0], ["Se", "8k", 0.1975, 0.3018, 0.1724]], "relaxed_in": "r²SCAN+rVV10", "before_relaxation": {"source": "a calculated one from the Alexandria database", "space_group": "I222", "cell": {"a": 7.032, "b": 7.574, "c": 8.499}, "sites": [["Ag", "4i", 0, 0, 0.3175], ["Ba", "2b", 0.5, 0, 0], ["As", "2d", 0, 0.5, 0], ["Se", "8k", 0.1983, 0.305, 0.1735]]}}, "notes_on_the_results": {"notes": ["Through its 4 Se, Ag shares edges with 4 Ba, and corners with 4 Ag (Ag–Se–Ag 145°) and 4 As. Through its 8 Se, Ba shares edges with 8 Ag and 2 As, and corners with 8 Ba and 4 As. Through its 4 Se, As shares edges with 2 Ba, and corners with 8 Ag and 4 Ba.", "The formation energy is relative to fcc Ag, bcc Ba, grey As and trigonal Se.", "No lower state came from starting with parallel spins."], "on_the_method": {"known_error": "On compounds with a large volume per atom in our tests, it missed measured formation enthalpies by 0.06 eV per atom and volumes by 1.7% on average. Its competing phases and elements may have used any of our builds. Put on one zero, their energies agreed within 0.13 meV per atom in nine of ten, but about one magnetic run in fifty ended in another state."}}, "run_times": {"relaxation_and_ground_state": ["The learned potential PET-MAD, first guess at the structure, which DFT may not use (8 atoms): 10 s on 4 vCPUs (Intel Xeon).", "r²SCAN+rVV10 single point, 4 runs (8 atoms): from 14 s (192 k-points, light settings) to 30 s (192 k-points, spin-polarised, light settings) on 4 vCPUs (AMD EPYC), summing to 86 s.", "r²SCAN+rVV10 single point (8 atoms, 432 k-points): 12 s on 16 vCPUs (AMD EPYC).", "r²SCAN+rVV10 relaxation (8 atoms, 192 k-points, 6 steps): 12 s on 16 vCPUs (AMD EPYC).", "r²SCAN+rVV10 single point with band energies (8 atoms, 6×6×6 k-mesh, bands at 176 k-points): 24 s on 16 vCPUs (AMD EPYC).", "Together these used 19 vCPU-minutes."]}}